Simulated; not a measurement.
{"formula": "Ag2NiCr3Se8", "space_group": "R-3m", "property": "electric field gradients and quadrupole couplings", "method": {"name": "r²SCAN", "program": "our DFT code", "known_error": "In our tests on 74 crystals, none a known magnet or with a U, 83 quadrupole couplings lay typically 10% from the measured ones, but small ones can be far off, and in four salts with nearly degenerate d orbitals Fe's Mössbauer splittings were mostly 1.6 to 3 times too large."}, "notes": ["The gradients are for atoms at rest. Vzz is the tensor's principal value of largest size. A coupling is the size of eQVzz/h, for the isotope's tabulated quadrupole moment Q (Stone, IAEA, INDC(NDS)-0833, 2021). A site's number counts its element's sites in the structure's order.", "The gradient at Ni is less sure than the known error says. In our repeats of gradients over 0.3 × 10²¹ V/m² that passed our other checks, our DFT code's and VASP's sizes differed by over a quarter at 17 of 48 sites of Ni and 12 of 44 of Ir, against 4% of all others.", "The gradients are those of the magnetic state, whose order, uneven filling of the orbitals or slight distortion can give a site a gradient or an asymmetry that the structure's symmetry forbids. Where it makes a site's atoms differ, the largest is given. An NQR line leaves out the hyperfine field of that order, which would split it.", "The remaining notes are on the crystal's structure and ground state.", "Without a U, r²SCAN can turn an insulating sulfide or selenide with moments into a metal, as r²SCAN did GaV₄S₈ in our tests, though most such metals had no gap in HSE06 either.", "r²SCAN can give a metal moments that are too large, or that the real one lacks, and can choose the wrong order."], "caution": "Some of these results are doubtful; see the notes after them.", "structure": {"cell": {"a": 7.458, "c": 18.546}, "sites": [["Ag", "6c", 0, 0, 0.3737], ["Ni", "3a", 0, 0, 0], ["Cr", "9d", 0.5, 0, 0.5], ["Se", "6c", 0, 0, 0.2365], ["Se", "18h", 0.1456, 0.8544, 0.0853]], "relaxed_in": "r²SCAN", "starting_structure": "a calculated one, made by putting other elements into a structure from the Materials Project or the Crystallography Open Database and relaxing it with the learned potential PET-OMat"}, "values": {"sites": {"Ag": {"Vzz_1e21_V_per_m2": -0.79, "asymmetry": 0.0}, "Ni": {"Vzz_1e21_V_per_m2": 0.09, "asymmetry": 0.0, "isotope": "61Ni", "quadrupole_coupling_size_MHz": 0.356, "highest_NQR_line_MHz": 0.178}, "Cr": {"Vzz_1e21_V_per_m2": 1.33, "asymmetry": 0.8, "Vzz_axis": "at right angles to c", "isotope": "53Cr", "quadrupole_coupling_size_MHz": 4.84, "highest_NQR_line_MHz": 2.66}, "Se1": {"Vzz_1e21_V_per_m2": 3.04, "asymmetry": 0.0}, "Se2": {"Vzz_1e21_V_per_m2": 17.6, "asymmetry": 0.23}}}, "ground_state": {"method": "r²SCAN", "program": "our DFT code", "energy_above_hull_meV_per_atom": 15, "magnetic_order": "ferromagnetic", "kind_of_order_is_decided_in_this_method": false}, "notes_on_the_results": {"notes": ["By Löwdin's projections, Cr's d orbitals hold 4.75 electrons, and dxy + dx²−y² − (dxz + dyz)/2 − dz² is +0.02, with z along the axis of Vzz. These counts move charge from anions to cations, so they compare only between sites with like neighbours, and to about 0.03 electron. A positive imbalance makes Vzz more positive, but uneven p orbitals, which aren't counted, often outweigh it.", "At Ag, Ni, Se1 and Se2, a coarser mesh of k-points may change the gradient by up to a quarter, or by 0.04 × 10²¹ V/m² where it is small.", "The remaining notes are on the crystal's structure and ground state.", "The magnetic order is undecided, since the lowest states are too close to rank with confidence."]}, "run_times": {"this_property": ["Our DFT code, r²SCAN single point with electric field gradients, 2 runs (14 atoms, spin-polarised): 52 s (7×7×7 k-mesh) and 82 s (9×9×9 k-mesh) on 16 vCPUs (AMD EPYC).", "Our DFT code, r²SCAN single point (14 atoms, 400 k-points, spin-polarised): 86 s on 16 vCPUs (AMD EPYC).", "Together these used 59 vCPU-minutes."]}}